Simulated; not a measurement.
{"film": "Ni2Si", "face": "δ-Ni₂Si(100)", "precursor": "Ni(CO)4", "co_reactants": ["Si2H6"], "about": "A calculated cycle of thermal atomic layer deposition (ALD), in growth on one face of the film itself, so it says nothing of nucleation on another material. Its values are calculated, and use a measurement only where they say so. The precursor and the process may never have been tried, and volatility wasn't calculated. * marks an adsorbed species, (g) a gas and (s) a solid. Formulas show which atoms are joined, and no multiple bonds.", "caveat": "In rev-vdW-DF2's tests of this slab with Cl, CO and an adatom, a finer k-mesh than the energies' moved an energy of adsorption by up to 0.007 eV (0.5%), a wider cell (where the site was the same) by 0.009 eV (0.7%), and more held layers by 0.07 eV (5.0%), where the percentages are of those energies' mean size. The film is taken to be this form of the crystal, though it may grow in another, or be amorphous.", "series": ["Thermal ALD on δ-Ni₂Si(100) with Si2H6, in which the metal's precursor changes", "Thermal ALD on δ-Ni₂Si(100) from Ni(CO)4, in which the co-reactant changes", "Thermal ALD from Ni(CO)4 and Si2H6, in which the film or its face changes"], "conditions": "Ni(CO)4 at 10 Pa for 2 s, then Si2H6 at 100 Pa for 10 s, each followed by 5 s in vacuum.", "method": {"slab": "The slab was cut from the crystal at rev-vdW-DF2's lattice (a = 5.016, b = 3.715, c = 7.040 Å), and is 6.9 Å thick, with its lowest 44% of atoms held and Ni outermost. In rev-vdW-DF2 it had the lowest surface energy, by only 1 to 3%, of 57 endings of 9 low-index faces that aren't polar, each in its smallest cell, at chemical potentials midway between those of the film's equilibria with its two neighbouring solids.", "dft": "Plane-wave PAW DFT in our DFT code. Each adsorbed fragment and each step was calculated alone on a slab about 11 to 14 Å wide. Learned potentials proposed poses and paths, and rev-vdW-DF2 gave the structures and the adsorbates' harmonic vibrations. r²SCAN+rVV10, optB88-vdW and RPBE are single points on those. optB88-vdW is close kin to rev-vdW-DF2, so their agreement shows little. RPBE has no dispersion, and can leave a molecule unbound on those structures, which acts as a false barrier to its landing, so its kinetics means little for bulky precursors.", "network": "The steps were listed by rule: the loss of each ligand, the scissions of small fragments, chosen transfers of H and of ligands, and the ways to volatile products. A step outside that list may be faster. A metal complex or silane that any of our cycles doses is taken only in the pose in which it lands, even where a step makes it on the face. Some have a form that is lower by 0.2 to about 2 eV, so such a step can be far too slow. No step here joins C* to C2*, which can matter. ", "rates": "Harmonic transition-state theory, on the adsorbates' own modes less a saddle's lowest, with those under 50 cm⁻¹ raised to that, and ideal gases with their full entropy. There's no tunnelling, and equivalent paths count once. Diffusion and a molecule's landing in its adsorbed state are assumed to have no barrier. An atom joins or leaves a solid, with no barrier, as a bare adatom. On a flat face a lone one usually lies well above the solid, so the last ligand may leave more easily at a real step or island. A metal atom can also do so with one of the face's O, as at a kink, and in a further run with one halogen. Either can give etching, which may or may not be real. Where DFT's layers of a compound film's own elements, or of Al or Zn, gather into islands, atoms also pass straight between those and the solids, which can speed etching as well as growth, though a step's values are a lone adatom's. Other atoms first have to leave theirs.", "simulation": "Our own mean-field rate equations, with 15 sites a nm² and nothing fitted to measurements, ran from the clean face for up to 100 cycles. Residues can go on building up for thousands, so even a growth that isn't marked as still changing may later fall, or stop. By-products never return, one with a metal, Si or B but no C or H leaves no faster than its vapour pressure in that functional allows (where it isn't also a reactant, and the calculated solids and 100 Pa of O2 can make it up; RPBE's is often many powers of ten above the others', and can give false etching), and the face keeps its structure. In a cycle, residues stay on top and block the face, and a solid that their chemical potentials favour is only noted. The precursor was also run by itself, on the steps that all its cycles on this face share, and once more with its metal's carbides, nitrides, oxides and phosphides free to grow and one atomic layer of the film within reach. Any carbon of its own can also become graphite, with no barrier, in a third such run, and in no other. In those three its own O, and its N except on a nitride, are crowded as its other fragments are. No other solid has a surface of its own, so the model can miss the growth of an oxide that ends a real window. The cycles ended sooner only where they repeated exactly, or were very slow to integrate. Any others are marked as still changing if their deposit varied by over 5% plus 0.005 atoms a nm² in the last 30, unless they swing. A swing's mean can depend on the time steps. The metal and each calculated compound of the film's two elements can grow, with no barrier to nucleation or to mixing, though a bare metal atom reaches a compound only through its pure solid, and one atomic layer of the earlier film can react in each cycle, or in the whole of a reactant's run by itself. Many windows rest on that depth. Si or B that nothing takes up stays adsorbed, so its dose limits itself by assumption. Bare foreign adatoms that are under 1e-20 a site name no solid, unless the face also holds islands of them, or bare carbon chains.", "crowding": "A fragment's binding weakens as in DFT's layers of it, or of one with the same two or more atoms other than H, and steeply beyond the densest, which a small cell can make too sharp for a large ligand. Any other, and NH3, is raised by the layer's spreading pressure times its van der Waals footprint, and if it's volatile by at most its binding. Any attraction in DFT's layers is left out, unless single atoms gather into islands. A gas with a calculated vapour pressure counts as volatile above 1e-4 Pa, a sharp switch that can itself start or stop the growth. Only this cycle's own layers lend their curves, so another cycle on this face may crowd the same fragment differently. A molecule that may lie on top of the layer takes almost no room, so one that evaporates slowly can pile up past a layer. A metal complex's saddle is raised as its reactants are, and any other by the mean of its two sides. There are no hydrogen bonds between unlike species, so NH3 and H2O are hindered too much. In 5678 of our rev-vdW-DF2 calculations of a fragment or a saddle in a layer of another, made after this rule was chosen, the mean rise was 0.52 eV, and 0.80 eV by this rule, whose mean error was 0.50 eV (77% of the rises' mean size). 40% of those layers were of O, CO, Cl or F, and 75% on pure metals. A full layer can jam, since a step's products need their whole size in it, which can give a false lack of growth. Growth can be very sensitive to those sizes: making one residue 7% smaller cut one cycle's a hundredfold, and giving fragments that differ only in H their own sizes, in place of one, moved some onsets by over 200 K, in several functionals alike. The model also assumes that H crowds only H, that bare metal atoms crowd only each other, that a co-reactant's own O, N, halogen, Si, B, Al or Zn species crowd only each other (but for O beside a halide or oxide precursor), and that all the rest crowd each other. In DFT's layers those groups do crowd each other. The assumption stands in for a real layer's defects and for reactions on top of it, so the groups' amounts can add up to more than a real face holds. One further run has a single group."}, "checks_against_measurements": ["This model missed our pass mark against published processes (70% of each outcome right, and temperatures within 50 K, better than guessing their median and 75% in order). So did an earlier version, whose cases guided its changes. It ran at its own doses, on flat faces, and is fitted to no case, but wasn't built blind to any. Growth counted, self-limited or not, at any temperature that the paper tried, unless one foreign solid stayed favoured. The figures are rev-vdW-DF2's. Its new cases are too few for a pass. Of 6 processes that grew the metal, it grew it in 3, but all of those are just old cases with one more dose. In 6 that grew an oxide or a nitride, it grew no metal, but nothing else either. For 7 precursors, its temperatures of decomposition were a mean 219 K from the published ones (42% of the absolute temperature; +162 K with its sign), or 120 K (23%; +40 K) if their carbon can become graphite, against 85 K for guessing their median. Many of the published ones are only upper bounds, and one is disputed. On the old cases, which are no test of the changes, it grew the metal in 19 of the 24 that did (RPBE in 4, and rev-vdW-DF2 in 2 if every adsorbate crowds every other), and wrongly in 3 of the 11 that didn't. It was off by 78 K (16%; +58 K) in 18 lowest reported temperatures of growth, against 47 K for guessing, and by 267 K (50%; +255 K) in 8 of decomposition, or 126 K (24%; +37 K) with graphite, against 86 K. Temperatures outside 50 to 650 °C count as those ends, and without graphite 9 of the 15 precursors didn't decompose below 650 °C. Most of the processes that grew the metal burn the ligands of Ru, Rh or Ir, and none confirms the model's growth from a chloride, or of a silicide or an aluminide.", "Against the tabulated enthalpies of 26 whole reactions of 12 precursors (halides, carbonyls and RuO₄), for each molecule of precursor, the mean absolute error was 1.57 eV (47% of the mean size) in rev-vdW-DF2, 1.59 (47%) in r²SCAN+rVV10, 1.94 (57%) in optB88-vdW and 1.76 (52%) in RPBE. Every one was too far uphill in every method, so the methods' spread doesn't show this error. VASP repeated three of them in all but RPBE, and was a further 0.05 to 0.36 eV uphill (2% to 13% of the error). In rev-vdW-DF2, 93 differences between them of over 0.3 eV (5.1 on average) were 15% off, and 95% had the right sign. So rev-vdW-DF2 missed our pass mark (0.5 eV and 15%). For 3 that burn two precursors' ligands, the mean absolute error was 5.53 eV (8.9% of the mean size) in rev-vdW-DF2, 4.46 (7.1%) in r²SCAN+rVV10, 5.67 (9.1%) in optB88-vdW and 4.88 (7.8%) in RPBE. So rev-vdW-DF2 missed our pass mark (the same).", "Against 15 barriers of small molecules on Ru, Rh, Ir and NiAl, derived from measurements (three are those of functionals that match molecular beams, one of them RPBE), the mean absolute error was 0.41 eV (46% of the mean size) in rev-vdW-DF2, 0.50 (55%) in r²SCAN+rVV10, 0.35 (39%) in optB88-vdW and 0.16 (18%) in RPBE. On average rev-vdW-DF2 put the 7 from the gas 0.56 eV (77%) too low, the 5 splittings on the surface 0.29 eV (31%) too low and the 3 recombinations 0.28 eV (22%) too high. In rev-vdW-DF2, 29 differences between them of over 0.2 eV (0.87 on average) were 58% off, and 86% had the right sign. So rev-vdW-DF2 missed our pass mark (0.2 eV and 25%, with differences under 50% off and 85% right in sign). RPBE met it. Trends between faces are barely tested. No measured case had a halogen, a precursor or a large ligand, or was on Mo or a silicide.", "Against 9 binding energies of H, O and small molecules on Ru, Rh and Ir, derived from measurements, the mean absolute error was 0.33 eV (29% of the mean size) in rev-vdW-DF2, 0.49 (43%) in r²SCAN+rVV10, 0.33 (29%) in optB88-vdW and 0.29 (25%) in RPBE. In rev-vdW-DF2, all of them were too strong. RPBE's error is mostly that of NH₃ and two alkanes, which it binds too weakly or not at all. In rev-vdW-DF2, 7 differences between them of over 0.2 eV (0.61 on average) were 25% off, and 100% had the right sign. So rev-vdW-DF2 missed our pass mark (0.2 eV and 25%, with differences under 50% off and 85% right in sign). Trends between faces are barely tested. No measured case had a halogen, a precursor or a large ligand, or was on Mo or a compound."], "this_network": {"fragments": 43, "steps": {"with a saddle": 62, "with no saddle on their lowest proposed path": 1}, "layers": 14}, "how_steps_are_given": "Each functional's list is the reaction energy and the barrier (electronic, in eV), and log10 of the rate constant per second at 200, 300 and 400 °C. All are for the bare face, and count from reactants that lie apart, so crowding changes them. A rate is the constant times each reactant's coverage, and a landing's is for one site at its dose's pressure. The bonds and the prefactor are rev-vdW-DF2's, and the prefactor goes with the electronic barrier at 300 °C. The lists of fastest steps rank only scissions, chosen transfers and desorption, and not additions or most other reverse steps, which may be faster.", "cycle": {"simulation": "rev-vdW-DF2's at 50 °C", "outcome": "unlimited growth", "its last cycle's balance for each Ni atom, to two figures, without traces but with side reactions, which an endless supply of gas can make huge": "Ni(CO)4(g) + 0.27 Si2H6(g) → 0.46 Ni2Si(s) + 0.081 NiSi(s) + 4 CO(g) + 0.81 H2(g)", "route": "One closed route along that cycle's net flows, for one unit of Ni2Si. Others run beside it, so its net reaction needn't be the balance.", "net": {"reaction": "2 Ni(CO)4(g) + 1/2 Si2H6(g) → Ni2Si(s) + 8 CO(g) + 3/2 H2(g)", "electronic energy, and free energy at 200, 300 and 400 °C with each gas at 1 bar, in eV": {"rev-vdW-DF2": [3.81, -1.01, -1.92, -2.83], "r²SCAN+rVV10": [4.08, -0.75, -1.66, -2.56], "optB88-vdW": [3.86, -0.96, -1.88, -2.78], "RPBE": [3.69, -1.13, -2.05, -2.95]}, "agreement": "The functionals agree on the sign at 300 °C, where they differ by up to 0.39 eV, or 21% of its mean size.", "by_other_methods": {"about": "Enthalpy at 298 K, partly from measurement. The gases and the solid's free atoms are in each method, in Gaussians, with rev-vdW-DF2's vibrations. The atoms condense by their elements' measured enthalpies of sublimation (CRC Handbook, 2000), and a compound forms from its elements in rev-vdW-DF2. It has no spin–orbit coupling, whose lowering of a heavy atom would put deposition further downhill. No rate or simulation uses it. Against the tabulated enthalpies of 12 reductions of gaseous halides and oxides by H₂, the mean absolute error was 0.46 eV (20% of the mean size) in ωB97M-V, 0.55 (23%) in ωB97M(2) and 0.35 (15%) in CCSD(T). So ωB97M-V missed our pass mark (0.5 eV and 15%). On the 26 reactions by which the slabs' methods were checked, the mean absolute error was 0.72 eV (21% of the mean size) in ωB97M-V, 0.85 (25%) in ωB97M(2) and 0.32 (9.4%) in CCSD(T). On the 3 that burn ligands, the mean absolute error was 1.68 eV (2.7% of the mean size) in ωB97M-V, 1.68 (2.7%) in ωB97M(2) and 0.32 (2.1%) in CCSD(T) (on the 1 that gave a value). No scored case had Rh or Ir. The double hybrid ωB97M(2) can break down on Ni and Co complexes: it gives 4.0 eV for Ni(CO)4 → Ni + 4 CO, over twice CCSD(T)'s 1.9. No scored case had Co.", "enthalpy_at_25_°C_eV": {"CCSD(T)": 1.72, "ωB97M-V": -0.39, "ωB97M(2)": 6.11}}}, "doses": [{"dose": "Ni(CO)4", "sum": "2 Ni(CO)4(g) → 2 Ni(s) + 8 CO(g)", "steps": [{"step": "Ni(CO)4(g) → Ni(CO)4*", "times": "2", "rev-vdW-DF2": [-2.02, 0.0, 3.8, 3.7, 3.7], "r²SCAN+rVV10": [-2.21, 0.0, 3.8, 3.7, 3.7], "optB88-vdW": [-2.09, 0.0, 3.8, 3.7, 3.7], "RPBE": [-0.99, 0.0, 3.8, 3.7, 3.7]}, {"step": "Ni(CO)4* → Ni(CO)3* + CO*, with no saddle by assumption", "times": "2", "note": "Many starts of Ni(CO)4* fell apart as they relaxed on the learned potential PET-MAD, so the simulation lets it split and rejoin with no saddle, beside any path that has one. DFT didn't test that.", "reaction_energy_eV": {"rev-vdW-DF2": -1.9, "r²SCAN+rVV10": -2.14, "optB88-vdW": -1.71, "RPBE": -1.65}}, {"step": "Ni(CO)3* → Ni(CO)2* + CO*", "times": "2", "rev-vdW-DF2": [-0.22, 0.37, 9.1, 9.8, 10.3], "r²SCAN+rVV10": [-0.23, 0.46, 8.2, 9.1, 9.7], "optB88-vdW": [-0.18, 0.33, 9.6, 10.2, 10.7], "RPBE": [-0.34, 0.28, 10.2, 10.7, 11.1], "bonds_at_the_saddle": "Ni–C 3.56 Å", "log10_prefactor": 13.1}, {"step": "Ni(CO)2* → Ni(CO)* + CO*", "times": "2", "rev-vdW-DF2": [-0.34, 0.15, 11.5, 11.8, 12.0], "r²SCAN+rVV10": [-0.34, 0.14, 11.5, 11.8, 12.0], "optB88-vdW": [-0.42, 0.08, 12.2, 12.4, 12.5], "RPBE": [-0.48, 0.09, 12.1, 12.3, 12.4], "bonds_at_the_saddle": "Ni–C 2.24 Å", "log10_prefactor": 13.1}, {"step": "Ni(CO)* → Ni* + CO*", "times": "2", "rev-vdW-DF2": [0.04, 0.47, 7.5, 8.4, 9.0], "r²SCAN+rVV10": [0.05, 0.45, 7.8, 8.7, 9.2], "optB88-vdW": [0.04, 0.52, 7.0, 8.0, 8.7], "RPBE": [0.02, 0.52, 7.1, 8.1, 8.7], "bonds_at_the_saddle": "Ni–C 2.55 Å", "log10_prefactor": 12.6}, {"step": "CO* → CO(g)", "times": "8", "rev-vdW-DF2": [1.84, 1.84, -3.3, 0.0, 2.2], "r²SCAN+rVV10": [2.01, 2.01, -5.1, -1.6, 0.9], "optB88-vdW": [1.78, 1.78, -2.7, 0.4, 2.6], "RPBE": [1.5, 1.5, 0.3, 2.9, 4.7], "log10_prefactor": 16.1}, {"step": "Ni* → Ni(s)", "times": "2", "reaction_energy_eV": {"rev-vdW-DF2": -0.06, "r²SCAN+rVV10": -0.2, "optB88-vdW": -0.02, "RPBE": 0.08}}]}, {"dose": "Si2H6", "sum": "2 Ni(s) + 1/2 Si2H6(g) → Ni2Si(s) + 3/2 H2(g)", "steps": [{"step": "Si2H6(g) → Si2H6*", "times": "1/2", "rev-vdW-DF2": [-3.0, 0.0, 5.0, 5.0, 4.9], "r²SCAN+rVV10": [-3.45, 0.0, 5.0, 5.0, 4.9], "optB88-vdW": [-2.71, 0.0, 5.0, 5.0, 4.9], "RPBE": [-2.06, 0.0, 5.0, 5.0, 4.9]}, {"step": "Si2H6* → SiH3SiH2* + H*, with no saddle by assumption", "times": "1/2", "note": "Many starts of Si2H6* fell apart as they relaxed on the learned potential PET-MAD, so the simulation lets it split and rejoin with no saddle, beside any path that has one. DFT didn't test that.", "reaction_energy_eV": {"rev-vdW-DF2": -0.13, "r²SCAN+rVV10": -0.14, "optB88-vdW": -0.1, "RPBE": -0.1}}, {"step": "SiH3SiH2* → SiH2* + SiH3*", "times": "1/2", "rev-vdW-DF2": [-0.35, 0.37, 9.0, 9.6, 10.0], "r²SCAN+rVV10": [-0.5, 0.41, 8.6, 9.3, 9.7], "optB88-vdW": [-0.21, 0.39, 8.8, 9.4, 9.9], "RPBE": [-0.21, 0.42, 8.4, 9.1, 9.6], "bonds_at_the_saddle": "Si–Si 3.44 Å", "log10_prefactor": 12.9}, {"step": "SiH3* → SiH2* + H*", "times": "1/2", "rev-vdW-DF2": [0.37, 0.37, 9.9, 10.5, 11.0], "r²SCAN+rVV10": [0.43, 0.43, 9.4, 10.1, 10.7], "optB88-vdW": [0.39, 0.41, 9.6, 10.3, 10.8], "RPBE": [0.35, 0.37, 9.9, 10.5, 11.0], "bonds_at_the_saddle": "Si–H 2.37 Å", "log10_prefactor": 13.8}, {"step": "SiH2* → SiH* + H*", "rev-vdW-DF2": [0.03, 0.34, 10.3, 10.8, 11.2], "r²SCAN+rVV10": [0.02, 0.41, 9.5, 10.2, 10.7], "optB88-vdW": [0.06, 0.37, 9.9, 10.5, 10.9], "RPBE": [-0.06, 0.3, 10.6, 11.1, 11.5], "bonds_at_the_saddle": "Si–H 2.30 Å", "log10_prefactor": 13.8}, {"step": "SiH* → Si* + H*", "rev-vdW-DF2": [-0.02, 0.22, 11.4, 11.7, 12.0], "r²SCAN+rVV10": [0.17, 0.29, 10.7, 11.1, 11.5], "optB88-vdW": [0.01, 0.29, 10.7, 11.2, 11.5], "RPBE": [-0.05, 0.37, 9.9, 10.5, 10.9], "bonds_at_the_saddle": "Si–H 1.91 Å", "log10_prefactor": 13.7}, {"step": "2 H* → H2*", "times": "3/2", "rev-vdW-DF2": [-0.04, 0.4, 9.3, 10.1, 10.7], "r²SCAN+rVV10": [-0.05, 0.37, 9.7, 10.4, 10.9], "optB88-vdW": [-0.09, 0.4, 9.4, 10.2, 10.7], "RPBE": [-0.01, 0.47, 8.7, 9.6, 10.2], "bonds_at_the_saddle": "H–H 1.59 Å", "log10_prefactor": 13.7}, {"step": "H2* → H2(g)", "times": "3/2", "rev-vdW-DF2": [0.58, 0.58, 9.0, 9.9, 10.6], "r²SCAN+rVV10": [0.73, 0.73, 7.4, 8.6, 9.5], "optB88-vdW": [0.52, 0.52, 9.7, 10.5, 11.1], "RPBE": [0.37, 0.37, 11.2, 11.7, 12.1], "log10_prefactor": 15.0}, {"step": "1/2 Ni(s) + Si* → 1/2 NiSi2(s)", "times": "4", "reaction_energy_eV": {"rev-vdW-DF2": -0.05, "r²SCAN+rVV10": -0.16, "optB88-vdW": -0.03, "RPBE": 0.04}}, {"step": "2/3 NiSi2(s) → 1/3 Ni2Si(s) + Si*", "times": "3", "reaction_energy_eV": {"rev-vdW-DF2": -0.32, "r²SCAN+rVV10": -0.2, "optB88-vdW": -0.32, "RPBE": -0.39}}]}]}, "competing_reactions": {"fastest_steps_of_each_reactant_and_ligand": {"Ni(CO)4*": [{"step": "Ni(CO)4* → Ni(CO)3* + CO*", "note": "Its lowest proposed path had no saddle. Any further barrier is the height of a pose on that path over the lowest one.", "rev-vdW-DF2": [-1.9, 0.08, 11.2, 11.3, 11.4], "r²SCAN+rVV10": [-2.14, 0.0, 12.8, 12.6, 12.5], "optB88-vdW": [-1.71, 0.21, 9.9, 10.2, 10.5], "RPBE": [-1.65, 0.41, 7.7, 8.4, 8.9], "log10_prefactor": 12.0}, {"step": "Ni(CO)4* → Ni(CO)4(g)", "rev-vdW-DF2": [2.02, 2.02, -4.0, -0.4, 2.1], "r²SCAN+rVV10": [2.21, 2.21, -6.0, -2.0, 0.7], "optB88-vdW": [2.09, 2.09, -4.6, -0.9, 1.7], "RPBE": [0.99, 0.99, 7.1, 8.7, 9.9], "log10_prefactor": 17.4}], "Si2H6*": [{"step": "Si2H6* → SiH3SiH2* + H*", "rev-vdW-DF2": [-0.13, 0.02, 13.0, 13.1, 13.1], "r²SCAN+rVV10": [-0.14, 0.01, 13.0, 13.1, 13.1], "optB88-vdW": [-0.1, 0.04, 12.9, 12.9, 13.0], "RPBE": [-0.1, 0.03, 12.9, 13.0, 13.0], "bonds_at_the_saddle": "Si–H 2.08 Å", "log10_prefactor": 13.3}, {"step": "Si2H6* → 2 SiH3*", "rev-vdW-DF2": [-0.85, 0.8, 4.6, 6.2, 7.4], "r²SCAN+rVV10": [-1.06, 0.95, 2.9, 4.8, 6.2], "optB88-vdW": [-0.7, 0.67, 5.9, 7.3, 8.3], "RPBE": [-0.66, 0.83, 4.2, 5.9, 7.1], "bonds_at_the_saddle": "Si–Si 3.29 Å", "log10_prefactor": 13.2}, {"step": "Si2H6* → Si2H6(g)", "rev-vdW-DF2": [3.0, 3.0, -14.2, -8.6, -4.7], "r²SCAN+rVV10": [3.45, 3.45, -19.0, -12.5, -8.0], "optB88-vdW": [2.71, 2.71, -11.1, -6.0, -2.5], "RPBE": [2.06, 2.06, -4.2, -0.3, 2.4], "log10_prefactor": 17.8}], "CO*": [{"step": "CO* → CO(g)", "values": "as above"}, {"step": "CO* → C* + O*", "rev-vdW-DF2": [1.3, 2.29, -12.4, -8.3, -5.4], "r²SCAN+rVV10": [1.13, 2.31, -12.7, -8.5, -5.5], "optB88-vdW": [1.38, 2.23, -11.8, -7.8, -4.9], "RPBE": [1.65, 2.73, -17.1, -12.2, -8.7], "bonds_at_the_saddle": "C–O 1.96 Å", "log10_prefactor": 11.9}]}, "the_precursor_alone": {"about": "One dose and purge of the precursor on the clean face at 400 °C, in rev-vdW-DF2's simulation.", "gases_given_off_less_taken_up_per_nm2": {"CO(g)": 620000, "Ni(CO)4(g)": -160000}, "left_on_each_nm2": {"Ni*": 3.9}, "one_of_its_routes": "Ni(CO)4(g) → Ni(s) + 4 CO(g)", "steps": [{"step": "Ni(CO)4(g) → Ni(CO)4*", "values": "as above"}, {"step": "Ni(CO)4* → Ni(CO)3* + CO*, with no saddle by assumption", "values": "as above"}, {"step": "Ni(CO)3* → Ni(CO)2* + CO*", "values": "as above"}, {"step": "Ni(CO)2* → Ni(CO)* + CO*", "values": "as above"}, {"step": "Ni(CO)* → Ni* + CO*", "values": "as above"}, {"step": "CO* → CO(g)", "times": "4", "values": "as above"}, {"step": "Ni* → Ni(s)", "values": "as above"}]}, "by_thermodynamics": {"about": "Each reactant's most favourable overall reaction by itself or with the film, whatever its rate, among the calculated solids and this network's gases, by rev-vdW-DF2's free energy at 300 °C.", "Ni(CO)4": {"reaction": "74/7 Ni2Si(s) + Ni(CO)4(g) → 5/7 Ni31Si12(s) + 2 SiO2(s) + 4 C(s)", "electronic energy, and free energy at 200, 300 and 400 °C with each gas at 1 bar, in eV": {"rev-vdW-DF2": [-9.59, -7.83, -7.49, -7.15], "r²SCAN+rVV10": [-10.55, -8.79, -8.45, -8.11], "optB88-vdW": [-10.3, -8.54, -8.2, -7.86], "RPBE": [-7.11, -5.35, -5.01, -4.67]}, "agreement": "The functionals agree on the sign at 300 °C, where they differ by up to 3.44 eV, or 47% of its mean size."}, "Si2H6": {"reaction": "2 Ni2Si(s) + Si2H6(g) → 4 NiSi(s) + 3 H2(g)", "electronic energy, and free energy at 200, 300 and 400 °C with each gas at 1 bar, in eV": {"rev-vdW-DF2": [-1.3, -2.25, -2.41, -2.59], "r²SCAN+rVV10": [-1.14, -2.08, -2.25, -2.43], "optB88-vdW": [-1.09, -2.03, -2.2, -2.38], "RPBE": [-0.76, -1.7, -1.87, -2.04]}, "agreement": "The functionals agree on the sign at 300 °C, where they differ by up to 0.54 eV, or 25% of its mean size."}}, "decomposition_in_the_gas": {"method": "Single points in Gaussian bases in our DFT code, on PBE0-D3(BJ) structures, for the single steps that a search with the learned potential OrbMol-v2 found likeliest. Saddles have transition-state theory's rates, and bonds that break without one a ceiling, from rejoining at every collision. The rates are for 10 Pa of the vapour in 100 Pa of N2, and are forward ones alone, so less is lost where the products rejoin. Surfaces, chains and routes of several steps aren't counted, and can be far faster. Against 5 measured rates of silanes' and aluminium alkyls' eliminations at high pressure, the rates were off by a mean factor of 18.1 in ωB97M-V, 19.8 in PBE0-D3(BJ) and 86.0 in r²SCAN-D4. As free-energy barriers, in ωB97M-V, 8 differences between them of over 0.2 eV (0.68 on average) were 29% off, and 100% had the right sign. So ωB97M-V missed our pass mark (tenfold, with differences under 50% off and 85% right in sign). No transition metal's rate was checked, nor the slowing at low pressure. These rates aren't in the simulation.", "Ni(CO)4": {"fastest_at_400_°C": "Ni(CO)4 → Ni(CO)3 + CO", "doubts": ["Some of these results are doubtful; see the notes after them."], "log10 of a ceiling on the calculated channels' forward rate per second at 200, 300 and 400 °C": {"ωB97M-V": [4.4, 5.4, 6.0], "PBE0-D3(BJ)": [3.4, 4.7, 5.5], "r²SCAN-D4": [1.8, 3.6, 4.7], "ωB97M(2)": [0.3, 2.5, 3.9], "CCSD(T)": [2.6, 4.2, 5.1]}, "notes_on_the_results": {"doubts": ["ωB97M-V's energy of Ni(CO)4 → Ni(CO)3 + CO is 29 kJ/mol below CCSD(T)'s 131 (both electronic), so the main value is unsure."]}}, "Si2H6": {"fastest_at_400_°C": "Si2H6 → SiH4 + SiH2", "doubts": ["Some of these results are doubtful; see the notes after them."], "log10 of the calculated channels' forward rate per second at 200, 300 and 400 °C": {"ωB97M-V": [-7.6, -3.8, -1.2], "PBE0-D3(BJ)": [-9.8, -5.4, -2.5], "r²SCAN-D4": [-9.9, -5.5, -2.6], "ωB97M(2)": [-8.0, -4.1, -1.5], "CCSD(T)": [-8.0, -4.1, -1.5]}, "notes_on_the_results": {"doubts": ["This molecule is one of the check's. At 327 °C and high pressure, ωB97M-V's rate for single molecules is 25 times too fast."]}}}}, "simulated_growth": {"about": "Simulated every 25 °C. Growth is the metal's atoms a nm² in the last cycle, and counts from 0.15. It's unlimited, as in chemical vapour deposition, if it's over 30 or if a dose of the precursor by itself still deposits over a quarter as much after 200 to 1,900 s of it, on the shared steps, which lack any traps or routes that this cycle's add. That deposit may then still be changing, by tenfold or more. What one reactant deposits otherwise is named at about that share, and etching is a net loss of the metal. Such rates assume an endless supply of gas. Self-limited growth needn't be saturated, since the cycle may clear the residues that stop a reactant by itself. A window is where growth is self-limited, the metal's share of the deposit is within 9 at.% of the film's, the precursor doesn't go on depositing with its residues, and no foreign solid is named. One is named only if it's favoured at the end of every dose (in unlimited growth, of the precursor's), among the elements and the incomplete set of compounds, nearly all binary, that were calculated. The face also has to hold over one atom a nm² of each of its foreign elements, even if only in whole ligands, so a solid may be favoured within a window too. Of several, the one that gains most for each of its atoms is named, though another may be more stable. All four functionals put every checked deposition from a halide, a carbonyl or RuO4 too far uphill, by about half of its enthalpy's mean size, so a lack of growth, or etching, may be false even where they agree.", "doubt": "Any metal from the precursor by itself grows at this compound face's rates, though it would soon cover the face, so such growth may be false. The precursor's carbon has no sink in the model's main runs, so any that stays shuts the face, and limits the growth by assumption. A lack of deposition by the precursor alone, or a window's upper end, is therefore no sign that it's stable. In the other limit, if its carbon can also become graphite with no barrier, which may be too easy, the precursor alone first goes on depositing at 50 °C in rev-vdW-DF2. Only bare C atoms and chains become graphite, so any other fragments can jam the face, and delay that by over 100 K. Near or below the simulated amounts of Si*, DFT's layers rebuild the face or react, so their saturation is unsure, and a real face may go on reacting.", "rev-vdW-DF2": {"outcomes": {"50 to 75 °C": "unlimited growth", "100 °C": "unlimited growth, off the film's composition", "125 to 650 °C": "unlimited growth, off the film's composition, with solid C favoured"}, "°C": [100, 150, 200, 250, 300, 350, 400], "Ni in a cycle": [1700, 10000, 51000, 150000, 170000, 160000, 160000], "Si in a cycle": [1200, 16000, 100000, 300000, 340000, 320000, 310000], "Ni from the precursor alone, with no sink for its carbon": [1600, 10000, 51000, 150000, 170000, 160000, 160000], "Ni from the precursor alone, if its residues can form solids, and its carbon graphite, with no barrier": [1600, 10000, 51000, 150000, 170000, 160000, 160000], "C left in broken ligands by its first dose": [0, 0, 0, 0, 0, 0, 0]}, "r²SCAN+rVV10": {"outcomes": {"50 to 75 °C": "unlimited growth, off the film's composition", "100 °C": "unlimited growth, off the film's composition, with solid SiO2 favoured", "125 °C": "unlimited growth, with solid SiO2 favoured", "150 to 175 °C": "unlimited growth, with solid C favoured", "200 to 650 °C": "unlimited growth, off the film's composition, with solid C favoured"}, "°C": [100, 150, 200, 250, 300, 350, 400], "Ni in a cycle": [680, 4600, 22000, 91000, 160000, 160000, 160000], "Si in a cycle": [57, 2700, 18000, 110000, 320000, 320000, 310000], "Ni from the precursor alone, with no sink for its carbon": [680, 4600, 22000, 91000, 160000, 160000, 160000], "Ni from the precursor alone, if its residues can form solids, and its carbon graphite, with no barrier": [680, 4600, 22000, 91000, 160000, 160000, 160000], "C left in broken ligands by its first dose": [0, 0, 0, 0, 0, 0, 0]}, "optB88-vdW": {"outcomes": {"50 °C": "unlimited growth, off the film's composition", "75 °C": "unlimited growth, with solid SiO2 favoured", "100 °C": "unlimited growth, off the film's composition, with solid SiO2 favoured", "125 to 625 °C": "unlimited growth, off the film's composition, with solid C favoured", "650 °C": "unlimited growth, off the film's composition"}, "°C": [100, 150, 200, 250, 300, 350, 400], "Ni in a cycle": [5700, 35000, 130000, 170000, 170000, 160000, 160000], "Si in a cycle": [4800, 70000, 270000, 350000, 340000, 320000, 310000], "Ni from the precursor alone, with no sink for its carbon": [5700, 35000, 130000, 170000, 170000, 160000, 160000], "Ni from the precursor alone, if its residues can form solids, and its carbon graphite, with no barrier": [5700, 35000, 130000, 170000, 170000, 160000, 160000], "C left in broken ligands by its first dose": [0, 0, 0, 0, 0, 0, 0]}, "RPBE": {"outcomes": {"50 °C": "unlimited growth; a dose converts or removes nearly all of the main solid within reach, so the amounts may depend on that assumed depth", "75 to 150 °C": "unlimited growth, off the film's composition; a dose converts or removes nearly all of the main solid within reach, so the amounts may depend on that assumed depth", "175 to 200 °C": "unlimited growth, off the film's composition, with solid C favoured", "225 to 275 °C": "unlimited growth, off the film's composition", "300 to 500 °C": "unlimited growth, off the film's composition, with solid C favoured", "525 to 650 °C": "unlimited growth, off the film's composition"}, "°C": [100, 150, 200, 250, 300, 350, 400], "Ni in a cycle": [130, 400, 1700, 7500, 28000, 84000, 140000], "Si in a cycle": [260, 790, 3500, 15000, 56000, 170000, 270000], "Ni from the precursor alone, with no sink for its carbon": [59, 320, 1700, 7500, 28000, 84000, 140000], "Ni from the precursor alone, if its residues can form solids, and its carbon graphite, with no barrier": [59, 320, 1700, 7500, 28000, 84000, 140000], "C left in broken ligands by its first dose": [0, 0, 0, 0, 0, 0, 0]}, "rev-vdW-DF2, if every adsorbate crowds every other": {"50 to 125 °C": "unlimited growth, off the film's composition", "150 °C": "unlimited growth", "175 to 225 °C": "unlimited growth, off the film's composition, with solid C favoured", "250 to 650 °C": "no growth of Ni2Si"}}, "one_simulated_cycle": {"about": "Cycle 3 of rev-vdW-DF2's simulation at 50 °C, on each nm². Only the largest amounts are given.", "doses": [{"dose": "Ni(CO)4", "gases_given_off_less_taken_up": {"CO(g)": 740, "Ni(CO)4(g)": -180}, "left_after_its_purge": {"Ni(CO)3*": 2.8, "Ni*": 2.0, "CO*": 0.75, "Ni(CO)*": 0.19}, "change_in_solids": {"Ni(s)": 150, "Ni3Si(s)": 12, "Ni2Si(s)": -4.5, "NiSi(s)": -0.78, "Ni31Si12(s)": 0.042}}, {"dose": "Si2H6", "gases_given_off_less_taken_up": {"H2(g)": 150, "Si2H6(g)": -50, "CO(g)": 1.7}, "left_after_its_purge": {"Si*": 7.7, "CO*": 7.7}, "change_in_solids": {"Ni(s)": -150, "Ni2Si(s)": 89, "NiSi(s)": 16, "Ni3Si(s)": -12, "Ni3Si2(s)": 0.18}}]}, "simulated_window_up_to_400_°C": {"rev-vdW-DF2": "none", "r²SCAN+rVV10": "none", "optB88-vdW": "none", "RPBE": "none", "agreement": "No functional has one.", "rev-vdW-DF2, if every adsorbate crowds every other": "none"}}